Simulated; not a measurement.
{"formula": "TaC", "space_group": "Fm-3m", "property": "relaxed structure and ground state", "method": {"name": "vdW-DF-cx", "program": "VASP 6.6.1", "in_general": "The crystal is relaxed with density functional theory in VASP, a plane-wave PAW code, using vdW-DF-cx, a nonlocal van der Waals functional, with spin. DFT starts from a learned potential's guess (PET-MAD or PET-OMat) where that lies near the starting structure, and from the starting structure too where the guess goes far. A few collinear magnetic orders are tried wherever a moment survives, and the relaxation keeps the starting symmetry unless such an order lowers it. All this is at 0 K, for perfectly ordered crystals, without zero-point energy, spin–orbit coupling or a Hubbard U. VASP gives the energies, forces and stresses, and our own optimiser moves the atoms and the cell, with the stress corrected for the finite cutoff."}, "structure": {"cell": {"a": 4.45}, "sites": [["Ta", "4a", 0, 0, 0], ["C", "4b", 0.5, 0.5, 0.5]], "relaxed_in": "vdW-DF-cx", "starting_structure": "a measured one from the Crystallography Open Database", "before_relaxation": {"space_group": "Fm-3m", "cell": {"a": 4.454}, "sites": [["Ta", "4a", 0, 0, 0], ["C", "4b", 0.5, 0.5, 0.5]]}}, "values": {"volume_Å3_per_atom": 11.02, "density_g_per_cm3": 14.54, "formation_energy_eV_per_atom": -0.706, "band_gap_eV": 0.0, "magnetic_order": "none"}, "measured": ["Measured at an unlisted temperature: a = 4.454 Å (Wyckoff, Crystal Structures, volume 1, 1963; COD 9008731). The relaxed volume is 0.3% smaller."], "notes_on_the_results": {"notes": ["Relaxed TaC: space group Fm-3m, 2 atoms in the primitive cell, 11.02 Å³ per atom, 14.54 g/cm³", "Neighbours: Ta has 6 C at 2.23 Å and 12 Ta at 3.15 Å [TaC₆ octahedron]. C has 6 Ta at 2.23 Å.", "Formation energy: −0.706 eV per atom, from bcc Ta (space group Im-3m) and graphite (space group P6_3/mmc).", "Magnetism: no moments. No lower state came from starting with parallel spins.", "Band gap (vdW-DF-cx): none, so it is a metal. The density of states at the Fermi level, averaged over about 0.1 eV, is 0.32 per eV per atom."]}, "run_times": {"this_calculation": ["VASP, vdW-DF-cx single point, 3 runs (2 atoms, light settings): from 13 s (6×6×6 k-mesh, spin-polarised) to 21 s (12×12×12 k-mesh) on 16 vCPUs (AMD EPYC), summing to 49 s.", "The learned potential PET-OMat, finite-difference Hessian to precondition DFT's relaxation, 2 runs (2 atoms): 8 to 10 s each on 4 vCPUs (AMD EPYC).", "VASP, vdW-DF-cx relaxation, 2 runs (2 atoms, 3 steps): 27 s (13×13×13 k-mesh) and 46 s (17×17×17 k-mesh) on 16 vCPUs (AMD EPYC).", "VASP, vdW-DF-cx single point with band energies (2 atoms, 2,000 k-points, bands at 177 k-points): 24 s on 16 vCPUs (AMD EPYC).", "Together these used 40 vCPU-minutes."]}}